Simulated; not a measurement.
{"formula": "Ba(ClO4)2", "space_group": "Fddd", "property": "large polarons", "method": {"name": "r²SCAN, by Fröhlich's model and Feynman's solution of it, from the band masses, the Born charges and the vibrations at Γ", "program": "dft", "known_error": "In our tests on six simple semiconductors and halides, the electrons' coupling lay within 20% of the value that follows from measurements in five (listed by Devreese, arXiv:cond-mat/0004497) and was half of it in CuCl (whose measured phonon we took from memory), and holes, edges of d or f bands and compounds of Pb, Bi or Po weren't tested."}, "notes": ["Masses are in electron masses, at the polar phonons' energy from each band edge, and α is the Fröhlich coupling. The model leaves out short-range forces, which can trap a carrier whatever its α.", "Here k is in the reciprocal vectors of the cell that is given.", "The remaining notes are on the crystal's structure and ground state.", "The gap in r²SCAN is typically 20 to 30% too narrow, by our tests."], "values": {"electron_frohlich_coupling": 4.76, "electron_polaron_binding_meV": 157, "electron_polaron_mass_m_e": 2.1, "hole_frohlich_coupling": 17.9, "hole_polaron_binding_meV": null, "hole_polaron_mass_m_e": null, "mean_longitudinal_polar_phonon_meV": 31}, "structure": {"origin_choice": 2, "cell": {"a": 7.28, "b": 11.703, "c": 14.398}, "sites": [["Ba", "8a", 0.125, 0.125, 0.125], ["Cl", "16f", 0.125, 0.4283, 0.125], ["O", "32h", 0.0318, 0.2478, 0.8557], ["O", "32h", 0.0877, 0.3534, 0.2042]], "relaxed_in": "r²SCAN", "starting_structure": "a measured one from the Crystallography Open Database"}, "ground_state": {"method": "r²SCAN", "program": "dft", "energy_above_hull_meV_per_atom": 81, "magnetic_order": "none"}, "notes_on_the_results": {"notes": ["ε∞ is 2.53 and ε₀ is 7.82, and 1/ε∞ − 1/ε₀, as a mean over directions, is 0.266. The longitudinal polar modes that screen most lie between 15 and 151 meV. One mean stands for them only roughly.", "Electrons, at Γ: the conductivity mass is 0.60, and α uses ⟨√m⟩² = 0.60. Summed over the polar modes, α is 4.76, and with a mean phonon of 31 meV the length √(ħ/2mω) is 14.4 Å. The polaron is bound by 157 meV, and its mass is 2.1.", "Holes, at Γ: the conductivity mass is 6.7, and α uses ⟨√m⟩² = 8.3, over 2 bands. Summed over the polar modes, α is 17.88, and with a mean phonon of 30 meV the length √(ħ/2mω) is 3.9 Å. The polaron is bound by 1120 meV, and its mass is 26000. With the band's anisotropy, the coupling is taken to add to the polaron's mass as α = 21.62 would in a round band. The bands' mixing, which is left out, would make the polaron heavier. By direction and band, the masses run from about 4.3 to 64 or more, so one mass stands for them only roughly. The polaron's binding and mass count as no value, since so strongly coupled a carrier may well trap itself and hop, which a large polaron's model doesn't describe. Another valley at a point near k = (0.81, 0, 0), 0.09 eV further from the gap, is left out."]}, "run_times": {"this_property": ["r²SCAN DFPT Γ-point phonons, permittivity and Born charges with their ground state (22 atoms, 32 k-points, further k-points of its own for the field's response): 41 s on 16 vCPUs (AMD EPYC).", "r²SCAN single point with band energies (22 atoms, 32 k-points, bands at 56 k-points): 11 s on 16 vCPUs (AMD EPYC).", "r²SCAN single point with band energies, 3 runs (22 atoms, 32 k-points): from 14 s (bands at 10 k-points) to 16 s (bands at 7 k-points) on 4 vCPUs (AMD EPYC), summing to 45 s.", "Together these used 17 vCPU-minutes."]}}